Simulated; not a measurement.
{"formula": "CrSnO(BO3)", "space_group": "Pnma", "property": "refractive index and optical absorption", "method": {"name": "r²SCAN+U by independent particles, moved to HSE06's gap, without excitons, local fields, phonons or spin–orbit coupling", "program": "dft", "known_error": "We have no test on magnets, and in our tests on 54 other crystals with direct gaps over 1.2 eV, it missed the refractive index measured below the gap by 3% on average."}, "notes": ["In a magnet one shift for all transitions is crude, and those within an ion's own shell, which colour many such crystals, are missing.", "The onsets share the error of HSE06's gap. In our tests on 44 magnetic insulators of 3d metals, HSE06 missed the measured gap, mostly an edge of absorption, by 0.7 eV on average, and was usually too wide.", "Coordinates of k are in the reciprocal axes of the conventional cell.", "The remaining notes are on the crystal's structure and ground state.", "In our tests on oxides, the gap in r²SCAN with a U missed measured ones by 0.5 eV on average, and was about as often too wide as too narrow.", "r²SCAN+U can choose the wrong magnetic order, or give one to a crystal that really has none."], "values": {"refractive_index_at_long_wavelengths": 2.12, "electronic_permittivity": 4.47, "refractive_index_at_589_nm": 2.19, "refractive_index_at_589_nm_by_polarisation": {"along a": 2.1, "along b": 2.3, "along c": 2.18}, "birefringence_at_long_wavelengths": 0.168, "birefringence_at_589_nm": 0.207, "abbe_number": 19, "onset_of_direct_absorption_at_1_per_μm_eV": 3.75, "onset_above_band_gap_eV": 0.44, "onset_of_direct_absorption_at_10_per_μm_eV": 4.2, "direct_absorption_at_589_nm_per_μm": 0, "efficiency_of_an_ideal_solar_cell_0.5_μm_thick_by_direct_absorption_percent": 0.8}, "structure": {"cell": {"a": 7.255, "b": 5.869, "c": 7.888}, "sites": [["Cr", "4a", 0, 0, 0], ["Sn", "4c", 0.092, 0.25, 0.3607], ["B", "4c", 0.2792, 0.25, 0.7705], ["O", "4c", 0.1642, 0.25, 0.9091], ["O", "4c", 0.3978, 0.25, 0.3676], ["O", "8d", 0.162, 0.5469, 0.2012]], "relaxed_in": "r²SCAN+U (U = 1 eV on Cr)", "starting_structure": "a guess, made by putting other elements into another crystal's structure, and relaxing or resizing it with learned potentials"}, "ground_state": {"method": "r²SCAN+U", "program": "dft", "energy_above_hull_meV_per_atom": 0, "magnetic_order": "antiferromagnetic"}, "notes_on_the_results": {"notes": ["Every transition is moved up by 0.72 eV, which makes the least direct gap 3.33 eV, as in HSE06. That is also its band gap, to within 0.02 eV.", "The transition across r²SCAN+U's least direct gap, at a point near k = (0.08, 0.12, 0), is forbidden or nearly so: its Kane energy 2|p|²/m is under 0.01 eV. The first transition at that point whose mean Kane energy is 1 eV or more lies 1.35 eV higher.", "Direct absorption that is under 1 per μm, but can still matter in a thick piece, begins at the least direct gap of 3.33 eV.", "Some polarisation reaches 1 per μm at 3.66 eV, and at 3.94 eV all of them do, a spread of 0.27 eV. By axis, it is first reached at 3.94 eV along a, 3.66 eV along b and 3.81 eV along c.", "Up to 10 eV, the mean ε₂, smoothed, has peaks of 3.8 at 4.6 eV and 6.0 at 6.8 eV."]}, "run_times": {"this_property": ["HSE06 single point with band energies (28 atoms, 36 k-points, bands at 8 k-points, spin-polarised): 2.2 min on 16 vCPUs (AMD EPYC).", "r²SCAN+U single point with independent-particle optics, 2 runs (28 atoms, 128 k-points, spin-polarised): 77 s (1 k-point for the optics, 62 empty bands) and 21 min (96 empty bands) on 16 vCPUs (AMD EPYC).", "Together these used 6.6 vCPU-hours."]}}